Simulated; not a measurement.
{"reaction": "La(NEtMe)3 → LaH(NEtMe)2 + MeN=CHMe", "what": "β-Hydride elimination from NEtMe in tris(ethylmethylamido)lanthanum, in the gas", "ligands": {"NEtMe": "ethylmethylamido"}, "about": "Each species is calculated as one uncharged molecule in vacuum, in its lowest form found, whatever its form in a real solid, liquid or vapour. Molecules are chosen to fill series, and some have never been made.", "series": ["β-Hydride elimination from NEtMe in M(NEtMe)3, in the gas", "β-Hydride elimination from X in LaX3, in the gas"], "method": {"program": "The DFT code, in Gaussian basis sets, with all electrons and scalar relativity (X2C).", "structures": "Shapes, conformers and spins were searched with the learned potential OrbMol-v2. The lowest few of each spin were then relaxed in PBE0-D3(BJ), which also gave the harmonic vibrations. That used x2c-TZVPPall on C and H, and the energies' basis on other atoms.", "energies": "Single points on those structures, each with a search for lower electronic states, in x2c-TZVPPall (quadruple zeta from K on) with added diffuse functions, and with no counterpoise correction. Open shells are unrestricted, and so is a singlet where that lowers it. Each species has the spin that is lowest in ωB97M-V, which is the main method. ωB97M(2) is a double hybrid.", "CCSD(T)": "On restricted Hartree–Fock orbitals, in x2c-TZVPPall, plus MP2's change on going to x2c-QZVPPall with added diffuse functions. Hf to Hg instead have cc-pwCVTZ-PP and cc-pwCVQZ-PP, with core potentials. The valence is correlated, with any shells just under it, and the rest is frozen. It isn't extrapolated to a complete basis.", "thermal_terms": "An ideal gas at 1 bar, of rigid rotors with PBE0-D3(BJ)'s unscaled harmonic vibrations. The entropy of modes under about 100 cm⁻¹ is damped by Grimme's formula. Only one conformer counts, so entropies and free energies of floppy molecules are rough. All the methods share these terms, and the spin–orbit shift.", "charges_and_bond_orders": "Intrinsic charges and spin populations come from the DFT code's own form of intrinsic atomic orbitals, and bond orders are Wiberg–Mayer indices in similar orbitals.", "spin_orbit_coupling": "Its shift is that of self-consistent two-component PBE0, in a triple-zeta basis with spin–orbit core potentials on heavy atoms. A light degenerate radical has its first-order lowering instead, and a free F, Cl or Br atom has its hydride's shift plus that lowering (an atom's from the DFT code's built-in PBE atom)."}, "check_against_measurements": "This kind of step is unchecked, as the check had no such case. On 16 measured enthalpies of reductive elimination (of H2, CH4, SiH4 or a halogen, mostly from groups 13 and 14), ωB97M-V is off by a mean of 11 kJ/mol (3.7%), and passes the marks that were set beforehand.", "check_of_the_search": "Of 139 random reactions that were searched again, with 2.5 times the effort and other random starts, 0 of 263 species and 2 of 32 saddles came out over 4 kJ/mol lower. The largest fall in a barrier was 41 kJ/mol (13%). The reaction enthalpies moved by a mean of 0.1 kJ/mol (0.04%). That leaves out 1 whose repeat hadn't ended.", "products_less_reactants": {"enthalpy_at_298_K_kJ_per_mol": {"ωB97M-V": 169.6, "PBE0-D3(BJ)": 177.5, "r²SCAN-D4": 175.2, "ωB97M(2)": 173.1, "CCSD(T)": 172.3}, "agreement": "The 5 values agree on its sign. They span 8 kJ/mol, or 5% of ωB97M-V's.", "its_parts_kJ_per_mol": {"ωB97M-V electronic energy": 188.3, "spin–orbit shift": 0.0, "PBE0-D3(BJ) zero-point energy": -19.6, "heating to 298 K": 0.9}, "PBE0-D3(BJ)_entropy_at_298_K_J_per_mol_K": 189, "ωB97M-V_Gibbs_energy_at_1_bar_kJ_per_mol": {"298 K": 113, "500 K": 72, "700 K": 30}, "D3(BJ)_dispersion's_part_of_PBE0's_value_kJ_per_mol": 23.2}, "barrier": {"path": "One step, in the reactant's spin, in which a hydrogen moves from the ligand's β carbon to the centre, through a four-membered ring. No other mechanism was searched, and one may be faster.", "search": "It's the lowest found in 48 tries with the learned potential OrbMol-v2, refined in PBE0-D3(BJ). It was followed downhill to both sides in PBE0-D3(BJ) too.", "check_against_measurements": "This reaction counts as unchecked, as the check had too few cases like it. A check on 9 measured activation energies (of β-hydride elimination from alkyls of B, Al and Ga, and of the decay of SiH4, Si2H6 and GeH4) missed its marks, as only 5 gave a saddle in PBE0. With ωB97M-V added for such saddles, 9 of the same cases give one, and ωB97M-V is off by a mean of 10 kJ/mol (6.3%), and most on Si2H6, whose saddle lies under its products. Its changes between like molecules are 83% off, and too few are clear for a verdict.", "notes": ["In enthalpy the saddle lies below the separate products, so parting those takes more than this barrier."], "from_the_separate_reactants_to_the_saddle_without_tunnelling": {"enthalpy_at_298_K_kJ_per_mol": {"ωB97M-V": 85.7, "PBE0-D3(BJ)": 95.4, "r²SCAN-D4": 89.5, "ωB97M(2)": 88.8, "CCSD(T)": 87.7}, "agreement": "The 5 values agree on its sign. They span 10 kJ/mol, or 11% of ωB97M-V's.", "its_parts_kJ_per_mol": {"ωB97M-V electronic energy": 102.2, "spin–orbit shift": 0.1, "PBE0-D3(BJ) zero-point energy": -16.2, "heating to 298 K": -0.4}, "PBE0-D3(BJ)_entropy_at_298_K_J_per_mol_K": -5, "ωB97M-V_Gibbs_energy_at_1_bar_kJ_per_mol": {"298 K": 87, "500 K": 88, "700 K": 88}, "D3(BJ)_dispersion's_part_of_PBE0's_value_kJ_per_mol": 1.1}, "saddle_in_PBE0-D3(BJ)": {"imaginary_wavenumber_cm⁻¹": 145, "breaking": [{"bond": "C–H", "length_Å": 2.331, "order": 0.1}, {"bond": "La–N", "length_Å": 2.583, "order": 0.37}], "forming": [{"bond": "La–H", "length_Å": 2.211, "order": 0.68}], "moving_hydrogen's_intrinsic_charge_e": -0.36, "centre's_intrinsic_charge_e": 0.95, "atoms_Å": "La 0.000 0.000 0.000; C -2.831 2.007 1.334; C -3.345 0.772 0.623; N -2.274 -0.005 0.068; C -2.746 -1.161 -0.640; H -3.649 2.578 1.777; H -2.139 1.739 2.137; H -2.306 2.668 0.639; H -4.054 1.081 -0.166; H -3.943 0.171 1.330; H -3.388 -0.912 -1.503; H -1.903 -1.750 -1.045; H -3.323 -1.854 -0.006; C 2.780 0.188 -1.882; C 1.494 -0.052 -2.594; N 0.483 0.717 -2.434; C -0.661 0.516 -3.299; H 2.646 0.791 -0.979; H 3.271 -0.751 -1.635; H 3.439 0.756 -2.549; H 1.500 -0.808 -3.384; H 0.901 -1.712 -1.069; H -1.564 0.352 -2.703; H -0.831 1.424 -3.881; H -0.530 -0.328 -3.984; C 2.591 -0.761 2.014; C 2.428 0.742 2.165; N 1.258 1.209 1.478; C 0.999 2.600 1.720; H 1.746 -1.292 2.466; H 2.664 -1.066 0.964; H 3.496 -1.117 2.509; H 2.377 0.984 3.242; H 3.343 1.244 1.799; H 0.813 2.823 2.784; H 0.110 2.935 1.170; H 1.830 3.251 1.401"}}, "rates": {"method": "Transition-state theory for this one path, with no tunnelling or recrossing. It's capped where the step or its reverse would outrun the collisions of hard spheres 5 Å across. It's the forward rate alone, in the high-pressure limit, so a small molecule at a reactor's pressure can be far slower, and a surface far faster. The rates aren't checked against measurements, and an error of 10 kJ/mol changes one 8-fold at 300 °C. The methods share their entropies, whose error can be tenfold too, and isn't in the spread.", "200 °C": {"log10_of_the_rate_per_s": {"ωB97M-V": 1.2, "PBE0-D3(BJ)": 0.3, "r²SCAN-D4": 0.6, "ωB97M(2)": 0.8, "CCSD(T)": 0.9}, "spread_across_methods_in_powers_of_ten": 0.9, "in_ωB97M-V": {"set_by": "the products' parting", "ΔH_kJ_per_mol": 169, "log10_of_the_prefactor_of_exp(−ΔH/RT)_per_s": 19.8}}, "300 °C": {"log10_of_the_rate_per_s": {"ωB97M-V": 4.5, "PBE0-D3(BJ)": 3.8, "r²SCAN-D4": 4.0, "ωB97M(2)": 4.2, "CCSD(T)": 4.3}, "spread_across_methods_in_powers_of_ten": 0.7, "in_ωB97M-V": {"set_by": "the products' parting", "ΔH_kJ_per_mol": 168, "log10_of_the_prefactor_of_exp(−ΔH/RT)_per_s": 19.9}}, "400 °C": {"log10_of_the_rate_per_s": {"ωB97M-V": 6.3, "PBE0-D3(BJ)": 5.5, "r²SCAN-D4": 6.0, "ωB97M(2)": 6.1, "CCSD(T)": 6.1}, "spread_across_methods_in_powers_of_ten": 0.8, "in_ωB97M-V": {"set_by": "the saddle", "ΔH_kJ_per_mol": 86, "log10_of_the_prefactor_of_exp(−ΔH/RT)_per_s": 13.0}}}, "species": [{"species": "La(NEtMe)3", "name": "tris(ethylmethylamido)lanthanum", "formula": "C9H24LaN3", "spin": "singlet", "starts_relaxed": {"by the learned potential": 56, "by DFT, until clearly higher": 2}, "in_PBE0-D3(BJ)": {"bonds_to_the_centre": [{"ligand": "NEtMe", "count": 2, "distances_Å": {"La–N": 2.285}, "bond_order": 0.94, "relaxed_force_constant_N_per_m": 172, "ligand's_intrinsic_charge_e": -0.36}, {"ligand": "NEtMe", "count": 1, "distances_Å": {"La–N": 2.275}, "bond_order": 0.97, "relaxed_force_constant_N_per_m": 181, "ligand's_intrinsic_charge_e": -0.34}], "angles_degrees": {"N–La–N": [110, 113, 114]}, "centre's_charge_e": {"intrinsic": 1.05, "Bader": 1.98}, "dipole_moment_D": 2.89, "highest_filled_level_eV": -5.24, "orbital_gap_eV": 4.15, "zero_point_energy_kJ_per_mol": 855.2, "entropy_at_298_K_J_per_mol_K": 615, "strongest_harmonic_infrared_bands_[cm⁻¹,km/mol]": [[1254, 219], [2918, 414], [2927, 304], [2934, 441], [2965, 268]], "atoms_Å": "La 0.000 0.000 0.000; C -2.298 0.456 2.276; C -2.614 -0.931 1.738; N -1.799 -1.271 0.606; C -2.180 -2.536 0.040; H -2.918 0.696 3.140; H -1.255 0.544 2.604; H -2.497 1.225 1.519; H -3.687 -0.964 1.474; H -2.495 -1.663 2.557; H -3.224 -2.543 -0.317; H -1.545 -2.791 -0.814; H -2.091 -3.364 0.763; C 3.278 -0.691 -1.612; C 2.136 -1.087 -2.526; N 0.855 -0.750 -1.970; C -0.217 -1.089 -2.867; H 3.169 -1.149 -0.626; H 4.238 -1.003 -2.026; H 3.311 0.392 -1.475; H 2.276 -0.597 -3.506; H 2.197 -2.170 -2.734; H -0.245 -2.161 -3.123; H -1.199 -0.859 -2.420; H -0.172 -0.536 -3.819; C 1.021 -1.645 3.151; C 1.874 -0.417 2.901; N 1.557 0.214 1.651; C 2.456 1.293 1.353; H -0.043 -1.397 3.171; H 1.172 -2.389 2.365; H 1.272 -2.110 4.106; H 1.754 0.286 3.745; H 2.938 -0.715 2.923; H 2.426 2.103 2.101; H 2.209 1.762 0.384; H 3.507 0.973 1.267"}}, {"species": "LaH(NEtMe)2", "name": "bis(ethylmethylamido)hydridolanthanum", "formula": "C6H17LaN2", "spin": "singlet", "starts_relaxed": {"by the learned potential": 36, "by DFT, until clearly higher": 4}, "in_PBE0-D3(BJ)": {"bonds_to_the_centre": [{"ligand": "H", "count": 1, "distances_Å": {"La–H": 2.158}, "bond_order": 0.84, "relaxed_force_constant_N_per_m": 90, "ligand's_intrinsic_charge_e": -0.38}, {"ligand": "NEtMe", "count": 1, "distances_Å": {"La–N": 2.24}, "bond_order": 1.03, "relaxed_force_constant_N_per_m": 201, "ligand's_intrinsic_charge_e": -0.31}, {"ligand": "NEtMe", "count": 1, "distances_Å": {"La–N": 2.251}, "bond_order": 1.02, "relaxed_force_constant_N_per_m": 195, "ligand's_intrinsic_charge_e": -0.31}], "angles_degrees": {"H–La–N": [115, 116], "N–La–N": [125]}, "centre's_charge_e": {"intrinsic": 1.0, "Bader": 1.95}, "dipole_moment_D": 2.88, "highest_filled_level_eV": -5.7, "orbital_gap_eV": 4.49, "zero_point_energy_kJ_per_mol": 582.8, "entropy_at_298_K_J_per_mol_K": 509, "strongest_harmonic_infrared_bands_[cm⁻¹,km/mol]": [[206, 206], [502, 139], [1249, 880], [2937, 250], [2952, 286]], "atoms_Å": "La 0.000 0.000 0.000; H 1.365 -1.052 1.299; C 3.075 2.613 -0.777; C 2.364 1.378 -1.316; N 0.928 1.479 -1.403; C 0.465 2.423 -2.384; H 2.928 3.474 -1.432; H 4.150 2.438 -0.695; H 2.695 2.876 0.213; H 2.799 1.114 -2.294; H 2.618 0.532 -0.647; H 0.879 2.214 -3.383; H -0.625 2.377 -2.469; H 0.721 3.464 -2.145; C -3.177 1.588 -0.896; C -3.363 0.704 0.320; N -2.140 0.050 0.694; C -2.293 -0.790 1.853; H -4.109 2.081 -1.174; H -2.434 2.368 -0.706; H -2.845 1.005 -1.761; H -3.749 1.316 1.153; H -4.154 -0.036 0.111; H -2.618 -0.234 2.745; H -3.016 -1.606 1.699; H -1.334 -1.267 2.122"}}, {"species": "MeN=CHMe", "name": "N-methylethanimine", "formula": "C3H7N", "smiles": "CC=NC", "spin": "singlet"}], "run_times": ["search over shapes, conformers and spins, with the learned potential OrbMol-v2, 3 runs (11 to 37 atoms): 27 to 463 s each on 4 vCPUs (AMD EPYC).", "PBE0-D3(BJ) relaxations and vibrations, in the DFT code, 2 runs (26 to 37 atoms): 598 to 1,052 s each on 16 vCPUs (AMD EPYC, Intel Xeon).", "single points in four functionals, with PBE0's charges and bond orders, in the DFT code, 3 runs (26 to 37 atoms): 168 to 497 s each on 16 vCPUs (AMD EPYC).", "PBE0-D3(BJ) relaxations and vibrations, in the DFT code (11 atoms): 15 s on 4 vCPUs (AMD EPYC).", "single points in four functionals, with PBE0's charges and bond orders, in the DFT code (11 atoms): 34 s on 4 vCPUs (AMD EPYC).", "PBE0 single points without and with spin–orbit coupling, in the DFT code, 2 runs (37 atoms): 43 to 44 s each on 16 vCPUs (AMD EPYC, Intel Xeon).", "CCSD(T) in a triple-zeta basis, and MP2 in a quadruple-zeta one, in the DFT code, 3 runs (26 to 37 atoms): 40 to 102 s each on one H200.", "PBE0 single points without and with spin–orbit coupling, in the DFT code (26 atoms): 20 s on 8 vCPUs (AMD EPYC).", "PBE0 single points without and with spin–orbit coupling, in the DFT code (11 atoms): 4 s on 4 vCPUs (AMD EPYC).", "CCSD(T) in a triple-zeta basis, and MP2 in a quadruple-zeta one, in the DFT code (11 atoms): 12 s on 8 vCPUs (AMD EPYC).", "search for the saddle point, with the learned potential OrbMol-v2 (37 atoms): 1,195 s on 4 vCPUs (AMD EPYC).", "PBE0-D3(BJ) saddle search and vibrations, in the DFT code (37 atoms): 2,105 s on 16 vCPUs (AMD EPYC)."]}